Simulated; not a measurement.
{"formula": "La2PdCu3Sb4", "space_group": "P-4m2", "property": "orbital make-up of the electronic states", "method": {"name": "r²SCAN, with Löwdin's projections of the states", "program": "our DFT code", "known_error": "In our tests on 61 crystals, our DFT code and VASP agreed within 0.05 eV on a centre and 1 point on a share nine times in ten, but another choice of orbitals often changes a share by 10 to 60% of itself, and typically moves a centre by 0.1 eV, or by 0.3 for an early metal's d and 0.7 for a metal's p."}, "notes": ["Our DFT code projects the states on free atoms' orbitals, made orthogonal by Löwdin's method, and our own script averages over energy, so counts and shares are approximate.", "A shell's centre is the mean energy of the middle 80% of its filled states, over all its element's atoms, and its marks are the means around their 10% and 90% points. Its count includes its share of the bonds, so a formally empty shell has one too.", "Energies are from the Fermi level, and states are counted down to −12 eV, or −17 for La 5d, Sb 5s and Sb 5p. A shell may have gaps between its marks, so its centre is a mean and needn't be a level. Weight in a distant band can pull a mark far out, and the centre too.", "Densities of states are of both spins, and are converged to about 5%, except beside narrow peaks and in dips. Those at the Fermi level are averaged over about 0.1 eV, so beside a steep edge they take in its tail.", "The rest of the states lies in shells that aren't named, such as most elements' outer s, or in no orbital, as between the atoms. Most metals' empty p shells aren't projected on, so their neighbours' counts and shares take in part of that weight.", "The d shell of La is wide enough to take in part of the neighbours' states, so its weight in the filled states and at the Fermi level can be too high.", "The f shell of La is empty in the free atom, so its count is mixed in from other states, and its weight in the filled states and at the Fermi level depends much on the projection.", "These states are calculated without spin–orbit coupling, which would split Sb 5p."], "values": {"filled_shells": {"La 5d": {"electrons_per_atom": 2.1, "centre_eV": -2.85, "lower_mark_eV": null, "upper_mark_eV": -0.6}, "La 4f": {"electrons_per_atom": 0.2, "centre_eV": -1.65, "lower_mark_eV": -4.8, "upper_mark_eV": -0.2}, "Pd 4d": {"electrons_per_atom": 9.4, "centre_eV": -3.29, "lower_mark_eV": -4.8, "upper_mark_eV": -1.6}, "Cu 3d": {"electrons_per_atom": 9.8, "centre_eV": -3.56, "lower_mark_eV": -4.5, "upper_mark_eV": -2.5}, "Sb 5s": {"electrons_per_atom": 1.6, "centre_eV": -9.95, "lower_mark_eV": -11.6, "upper_mark_eV": -4.2}, "Sb 5p": {"electrons_per_atom": 3.7, "centre_eV": -3.63, "lower_mark_eV": -6.1, "upper_mark_eV": -0.9}}, "states_at_the_fermi_level_per_eV_per_atom": 0.21, "mean_states_per_eV_per_atom_in_ranges_from_the_fermi_level": {"−1.5 to 0 eV": 0.42, "−0.3 to 0 eV": 0.29, "0 to 0.3 eV": 0.19, "0 to 1.5 eV": 0.63}, "shares_at_the_fermi_level_percent": {"Sb 5p": 46, "La 5d": 18, "Cu 3d": 9, "La 4f": 8, "Pd 4d": 6, "Sb 5s": 5, "the rest": 8}, "states_at_the_fermi_level_per_eV_per_atom_of_its_element": {"La 5d": 0.18, "La 4f": 0.085, "Pd 4d": 0.12, "Cu 3d": 0.065, "Sb 5s": 0.025, "Sb 5p": 0.24}}, "structure": {"cell": {"a": 4.599, "c": 10.476}, "sites": [["La", "2g", 0, 0.5, 0.2378], ["Pd", "1a", 0, 0, 0], ["Cu", "1b", 0.5, 0.5, 0], ["Cu", "2g", 0, 0.5, 0.6271], ["Sb", "1c", 0.5, 0.5, 0.5], ["Sb", "1d", 0, 0, 0.5], ["Sb", "2g", 0, 0.5, 0.867]], "relaxed_in": "r²SCAN", "starting_structure": "a calculated one from the Alexandria database"}, "ground_state": {"method": "r²SCAN", "program": "our DFT code", "energy_above_hull_meV_per_atom": 56, "magnetic_order": "none"}, "notes_on_the_results": {"notes": ["Part of La 5d lies far down, among the s bands, which pull its lower mark down to −8.1 eV, so that isn't given as a value.", "Within 1.5 eV of the Fermi level the density of states, per eV and atom and averaged over about 0.1 eV, is highest (2.53) at the upper end of that range. Within 1.5 eV of the Fermi level it is lowest (0.18) at +0.15 eV."]}, "run_times": {"this_property": ["Our DFT code, r²SCAN single point with density of states (10 atoms, 256 k-points, 1,372-point k-mesh for the density of states): 71 s on 16 vCPUs (AMD EPYC)."]}}